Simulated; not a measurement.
{"formula": "LaAu2Zn6", "space_group": "P4/mmm", "property": "Mössbauer parameters", "of": {"nucleus": "197Au"}, "method": {"name": "r²SCAN", "program": "dft", "known_error": "Those of linear gold(I) were 11 to 38% too small, and those of square-planar gold(III) up to 1.9 mm/s off, most of all where the measured one is near zero."}, "notes": ["Spin–orbit coupling is left out, which can move the gradients at and beside Au. In our tests it moved some heavy elements' by next to nothing, and Bi's in Bi₂Se₃ by over half.", "The line was fitted to shifts from −1.47 to +2.45 mm/s, so one outside that range may be further off."], "structure": {"cell": {"a": 4.233, "c": 8.971}, "sites": [["La", "1a", 0, 0, 0], ["Au", "2h", 0.5, 0.5, 0.1523], ["Zn", "1b", 0, 0, 0.5], ["Zn", "1d", 0.5, 0.5, 0.5], ["Zn", "4i", 0, 0.5, 0.3214]], "relaxed_in": "r²SCAN", "starting_structure": "a calculated one from the Alexandria database"}, "values": {"sites": {"Au": {"isomer_shift_mm_per_s": null, "quadrupole_splitting_mm_per_s": -1.19, "Vzz_1e21_V_per_m2": -11.2, "asymmetry": 0, "Vzz_axis": "along c (towards a neighbouring Au)"}}}, "ground_state": {"method": "r²SCAN", "program": "dft", "energy_above_hull_meV_per_atom": 67, "magnetic_order": "none"}, "notes_on_the_results": {"notes": ["The parameters are for atoms at rest. Velocities are for the γ ray of 77.3 keV. The splitting has the sign of eQVzz, for the ground level's tabulated quadrupole moment Q of +547 mb (Stone, IAEA, INDC(NDS)-0833, 2021).", "At Au the isomer shift comes out as +4.39 mm/s.", "By Löwdin's projections in the DFT code, Au's d orbitals hold 9.69 electrons, and dxy + dx²−y² − (dxz + dyz)/2 − dz² is 0.00, with z along the axis of Vzz. These counts move charge from anions to cations, so they compare only between sites with like neighbours, and to about 0.03 electron. A positive imbalance makes Vzz more positive, but uneven p orbitals, which aren't counted, often outweigh it.", "The isomer shift is against a source in Pt, from the density at the nucleus by a straight line that is fitted to the measured shifts of 12 sites. It misses those by nearly a fifth of their range, so the shift isn't given as a value."]}, "run_times": {"this_property": ["r²SCAN single point with electric field gradients (9 atoms, 2,352 k-points): 1.8 min on 4 vCPUs (Intel Xeon).", "r²SCAN single point with electric field gradients on a coarser k-mesh as a check (9 atoms, 1,152 k-points): 50 s on 4 vCPUs (Intel Xeon).", "r²SCAN single point (9 atoms, 576 k-points): 30 s on 4 vCPUs (Intel Xeon).", "Together these used 12 vCPU-minutes."]}}